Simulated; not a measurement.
{"formula": "ZrMo2O8", "space_group": "Pmn2_1", "property": "surface energy and band edges", "of": {"face": "(0 1 0)", "termination": "half a plane of O, with O at 1.09 Å, Mo at 1.45 Å, 2 O at 2.42 Å, Zr at 3.78 Å, half a plane of O at 4.05 Å and O at 4.59 Å beneath it as cut"}, "method": {"name": "r²SCAN on a slab, with HSE06 for the band edges that are marked so", "program": "dft", "known_error": "In our tests on ten faces, ionisation energies were on average 0.4 eV off in HSE06 and 0.8 in r²SCAN, and up to 1.1 and 1.7 too low (MgO), and seven faces' affinities 0.3 and 0.4 eV off on average, and up to 0.9 and 1.2; the surface energy is untested."}, "notes": ["The band edges are the crystal's own, and leave out the face's states in the gap.", "The cut isn't flat, but goes round some atoms.", "The cut breaks 3.7 Zr–O (2.11 Å) bonds per nm², for the two new faces together.", "The slab is bare and stoichiometric. A learned potential (PET-OMat) chose its cut and starting positions, from which r²SCAN relaxed it, with its middle held. A reconstruction may have been missed.", "The remaining notes are on the crystal's structure and ground state.", "A real form can lie above another if it is made at high pressure or temperature. DFT can also misrank two forms, as r²SCAN puts rutile above anatase, and hcp Co above bcc.", "In a wide-gap oxide of Ti, V, Nb, Ta, Mo or W, the gap in r²SCAN is typically 0 to 15% below the measured edge of absorption, by our tests."], "caution": "Some of these results are doubtful; see the notes after them.", "values": {"surface_energy_J_per_m2": 0.56, "ionisation_energy_eV": 10.3, "electron_affinity_eV": 6.68, "ionisation_energy_hse06_eV": 11.15, "electron_affinity_hse06_eV": 6.52, "gap_at_face_eV": 2.16, "filled_surface_states_above_valence_top_eV": 1.46, "tensile_surface_stress_averaged_over_directions_N_per_m": 0.2, "outer_atoms_move_out_from_slab_middle_A": {"O": -0.41}}, "structure": {"cell": {"a": 5.908, "b": 7.34, "c": 9.195}, "sites": [["Zr", "2a", 0, 0.2389, 0], ["Mo", "2a", 0, 0.0781, 0.4012], ["Mo", "2a", 0, 0.5459, 0.6759], ["O", "2a", 0, 0.127, 0.2119], ["O", "2a", 0, 0.2757, 0.4992], ["O", "2a", 0, 0.3495, 0.7952], ["O", "2a", 0, 0.724, 0.7926], ["O", "4b", 0.2433, 0.9454, 0.447], ["O", "4b", 0.2455, 0.4197, 0.0725]], "relaxed_in": "r²SCAN", "starting_structure": "a calculated one from the Materials Project", "slab": {"atoms": 66, "thickness_A": 22.0, "surface_cell": {"a": 5.91, "b": 9.2, "gamma": 90.0}}}, "ground_state": {"method": "r²SCAN", "program": "dft", "energy_above_hull_meV_per_atom": 8, "magnetic_order": "none"}, "notes_on_the_results": {"notes": ["Relaxing moves O atoms by up to 1.6 Å, so the values are of a face that has rearranged, and may no longer end as it was cut.", "The surface energy isn't converged with thickness: a thinner slab gives 0.61 J/m².", "The remaining notes are on the crystal's structure and ground state.", "The crystal lies 8 meV per atom above another structure of this formula, a measured one (COD 1540280) in space group C2/c."]}, "run_times": {"this_property": ["The learned potential PET-OMat, first guess at the structure, which DFT may not use (22 atoms): 11 s on 4 vCPUs (Intel Xeon).", "The learned potential PET-OMat, screening and relaxations of candidate slabs, 5 runs (at most 128 atoms): from 2.6 min (1 face) to 8.1 min (13 faces) on 16 vCPUs, summing to 20 min.", "r²SCAN single point, 14 runs: from 34 s (66 atoms, 4 k-points, cell with vacuum) to 8.8 min (66 atoms, 80 k-points, cell with vacuum) on 16 vCPUs (AMD EPYC), summing to 38 min.", "r²SCAN single point, 6 runs: from 22 s (22 atoms, 36 k-points) to 97 s (44 atoms, 6 k-points, cell with vacuum) on 4 vCPUs (AMD EPYC), summing to 3.9 min.", "r²SCAN relaxation in a fixed cell, 6 runs (cell with vacuum): from 4.8 min (66 atoms, 4 k-points, 8 steps) to 29 min (132 atoms, 4 k-points, 10 steps) on 16 vCPUs (AMD EPYC), summing to 86 min.", "r²SCAN single point with band energies, 3 runs (cell with vacuum): from 4.3 min (66 atoms, 12 k-points, bands at 18 k-points) to 21 min (132 atoms, 6 k-points, bands at 12 k-points) on 16 vCPUs (AMD EPYC), summing to 36 min.", "r²SCAN single point with band energies, 2 runs (22 atoms, bands at 1 k-point): 22 s (18 k-points) and 23 s (24 k-points) on 4 vCPUs (AMD EPYC).", "HSE06 single point with band energies (22 atoms, 18 k-points, bands at 4 k-points): 70 s on 16 vCPUs (AMD EPYC).", "HSE06 single point (44 atoms, 6 k-points, cell with vacuum): 13 min on 16 vCPUs (AMD EPYC).", "HSE06 single point, 2 runs (cell with vacuum): 23 min (66 atoms, 4 k-points) and 49 min (88 atoms, 2 k-points) on 32 vCPUs (AMD EPYC).", "Together these used 90 vCPU-hours.", "These runs were for 5 cuts of its faces together."]}}